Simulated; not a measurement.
{"formula": "SrBiTaO6", "space_group": "P-31c", "property": "surface energy and band edges", "of": {"face": "(1 0 -1 0)", "termination": "Bi (out of BiTa), with half a plane of O at 0.25 Å, half a plane of O at 1.40 Å, Ta (out of BiTa) at 1.58 Å and Sr2O4 at 3.16 Å beneath it as cut"}, "method": {"name": "r²SCAN on a slab, with HSE06 for the band edges that are marked so", "program": "dft", "known_error": "In our tests on ten faces, ionisation energies were on average 0.4 eV off in HSE06 and 0.8 in r²SCAN, and up to 1.1 and 1.7 too low (MgO), and seven faces' affinities 0.3 and 0.4 eV off on average, and up to 0.9 and 1.2; the surface energy is untested."}, "notes": ["The band edges given are the crystal's own.", "The surface stress is rough: in our test on one face of a metal, it went from 0.8 to 1.9 N/m with the mesh and the thickness.", "The cut isn't flat, but goes round some atoms.", "The cut breaks 6.9 Bi–O (2.10 Å) and 6.9 Sr–O (2.57 Å) bonds per nm², for the two new faces together.", "The slab is bare and stoichiometric. A learned potential (PET-OMat) chose its cut and starting positions, from which r²SCAN relaxed it, with its middle held. A reconstruction may have been missed.", "The remaining notes are on the crystal's structure and ground state.", "The gap in r²SCAN is typically 20 to 30% too narrow, by our tests."], "caution": "Some of these results are doubtful; see the notes after them.", "values": {"surface_energy_J_per_m2": 1.23, "ionisation_energy_eV": 6.39, "electron_affinity_eV": 4.23, "ionisation_energy_hse06_eV": 6.94, "electron_affinity_hse06_eV": 3.84, "work_function_eV": 6.18, "gap_at_face_eV": 0.0, "tensile_surface_stress_averaged_over_directions_N_per_m": 0.5, "outer_atoms_move_out_from_slab_middle_A": {"Bi": 0.01}}, "structure": {"cell": {"a": 5.475, "c": 10.594}, "sites": [["Sr", "2b", 0, 0, 0], ["Bi", "2c", "1/3", "2/3", 0.25], ["Ta", "2d", "2/3", "1/3", 0.25], ["O", "12i", 0.0145, 0.386, 0.6438]], "relaxed_in": "r²SCAN", "starting_structure": "a calculated one from the Alexandria database", "slab": {"atoms": 90, "thickness_A": 23.7, "surface_cell": {"a": 5.48, "b": 10.59, "gamma": 90.0}}}, "ground_state": {"method": "r²SCAN", "program": "dft", "energy_above_hull_meV_per_atom": 80, "magnetic_order": "none"}, "notes_on_the_results": {"notes": ["The face has states of its own at the Fermi level. Moments or a larger reconstruction could open a gap and lower the energy.", "HSE06 was run on a mesh that is coarse for a slab with no gap, so its band edges are less sure.", "The values leave out spin–orbit coupling, which takes the crystal's gap from 2.15 to 2.18 eV, and can move both band edges."]}, "run_times": {"this_property": ["The learned potential PET-OMat, first guess at the structure, which DFT may not use (18 atoms): 11 s on 4 vCPUs (AMD EPYC).", "The learned potential PET-OMat, screening and relaxations of candidate slabs, 3 runs (at most 128 atoms): from 89 s (1 face) to 10 min (13 faces) on 16 vCPUs (AMD EPYC), summing to 14 min.", "r²SCAN relaxation in a fixed cell, 7 runs (cell with vacuum): from 35 s (36 atoms, 6 k-points, 9 steps) to 2.6 min (90 atoms, 28 k-points, 6 steps) on 16 vCPUs (Intel Xeon), summing to 8.5 min.", "r²SCAN single point, 11 runs: from 14 s (36 atoms, 6 k-points, cell with vacuum) to 3.5 min (90 atoms, 60 k-points, cell with vacuum) on 16 vCPUs (Intel Xeon), summing to 11 min.", "r²SCAN single point (18 atoms, 56 k-points): 34 s on 4 vCPUs (Intel Xeon).", "r²SCAN single point with band energies, 2 runs (bands at 22 k-points, cell with vacuum): 2.2 min (72 atoms, 12 k-points) and 2.7 min (90 atoms, 8 k-points) on 16 vCPUs (Intel Xeon).", "r²SCAN single point with band energies, 2 runs (18 atoms, bands at 1 k-point): 19 s (32 k-points) and 20 s (48 k-points) on 4 vCPUs (Intel Xeon).", "HSE06 single point with band energies (18 atoms, 48 k-points, bands at 1 k-point): 41 s on 16 vCPUs (Intel Xeon).", "HSE06 single point, 3 runs (cell with vacuum): from 98 s (36 atoms, 6 k-points) to 4.3 min (54 atoms, 8 k-points) on 16 vCPUs (Intel Xeon), summing to 8.0 min.", "Together these used 12 vCPU-hours.", "These runs were for 3 cuts of its faces together."]}}